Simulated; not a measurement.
{"property": "binding energies and charge levels of a defect pair", "host": "bulk 2H-WSe₂", "formula": "WSe2", "space_group": "P6_3/mmc", "defect": "Cl on a site of Se next to an interstitial H", "symbol": "Cl_Se–H_i", "method": "The defects' values and the gaps are calculated by DFT, and not measured. The main ones are the hybrid HSE06's, with r²SCAN's beside them where those were obtained. The program is the DFT code, a plane-wave PAW code, at 420 eV, with one mean-value k-point in each supercell. In every functional the cell is held at the measured lattice, and the host's sites and the distances between them are r²SCAN's. At each charge r²SCAN relaxed many starts in the small cell (sites, bonds made or broken, spins and random moves), and the best of those in the main cell. HSE06 then relaxed the best few at the charges that might be stable, with further starts where a carrier might settle on one atom. Charged cells have Kumagai and Oba's correction (Phys. Rev. B 89, 195205), by our own code, with the static permittivity. Band edges are the perfect crystal's in the same functional, a hybrid's from a coarse mesh plus r²SCAN's change to a fine one, and they aren't shifted to the measured gap. As a check of the size, r²SCAN's lowest structures were relaxed again in the large cell. There is no spin–orbit coupling, dispersion term or vibrational energy. Each run's spin is collinear and fixed. Open shells with no net spin were tried only on dangling bonds in a covalent crystal, or where some moments had turned over by themselves. Holes on separate anions were mostly tried only with parallel spins, so their net spin is undecided.", "known_error": "Against 60 measured levels of pairs, most of them in Si and none a deep one in an oxide, this method's HSE06 missed by 0.09 eV on average and by at most 0.42, so close levels or spins may be in the wrong order, and 14 of the 60 came out metastable or at or beyond a band's edge. Against 18 measured binding energies HSE06 missed by 0.21 eV on average and by at most 0.74, nearly always binding too strongly. Other functionals' values weren't checked against measurements. Levels in wide-gap oxides and nitrides are probably less sure, since they move with the share of exact exchange. The large cell moved about 95% of r²SCAN's levels and bindings by 0.09 eV or less, though it tends to move a layered host's further. Searching 61 defects again, with three times the random moves, found a lower state in HSE06 for 5 of them, by 0.2 to 0.5 eV, and at 7 of 183 stable charges.", "definitions": "The two parts are nearest neighbours of their kinds of site, and an interstitial lies beside its partner or on an atom beside it. A binding energy is the separate parts' energy less the pair's, so it's positive where they attract. At a fixed charge the parts share it in the cheapest way that their counted states allow, which may leave a hole (h⁺) or an electron (e⁻) to the crystal. At a given Fermi level each has its own stable charge, and electrons come and go at that level. A neutral defect is the lowest of its neutral state and its charged ones with their carriers given to the crystal, at the band's edge or self-trapped. Each charge has the lowest sites, shape and spin that were found for it, so a level may join states on unlike sites. Levels are thermodynamic. Stable charges, structures and unlabelled values are HSE06's. A level at or just beyond an edge is of a localised state, and may lie inside the real gap, above all where HSE06's is too narrow. Another functional's values are for the same charges, from its own valence band, and may lie outside its own gap. They're left out where no such state was obtained in it, or its lowest isn't counted. A state isn't counted if a carrier has over 30% of its weight spread on the far half of the atoms, so shallow, hydrogen-like levels are missing, and such a donor or acceptor shows as charged across the gap. Nor is one in which the host breaks down at an extreme charge, by joining its anions with more holes than the parts bring or by further atoms leaving their sites, though most that have a milder charge's shape do count, as do most pairs with v_O at +2. Such states weren't searched in full. A state's energy is its cell's less the perfect cell's, with its electrons exchanged at the valence band's top and no reservoir for its atoms. Its nearest atoms are in Å from its middle. An atom's moment is the spin in its share of the cell, which can be a neighbour's dangling bond's. A small v is a vacancy.", "notes_with_values_in_HSE06_unless_they_name_another_method": [], "band_gap_eV": {"HSE06": 1.45, "r2SCAN": 1.1}, "binding_energies": {"at_fixed_charge": [{"reaction": "Cl_Se(+1) + H_i(+1) → Cl_Se–H_i(+2)", "binding_eV": {"HSE06": -0.48, "r2SCAN": -0.46, "r2SCAN_in_the_large_cell": -0.4}}, {"reaction": "Cl_Se(+1) + H_i(0) → Cl_Se–H_i(+1)", "binding_eV": {"HSE06": 0.14, "r2SCAN": 0.13, "r2SCAN_in_the_large_cell": 0.15}}, {"reaction": "Cl_Se(0) + H_i(0) → Cl_Se–H_i(0)", "binding_eV": {"HSE06": 0.82}}, {"reaction": "Cl_Se(0) + H_i(0) + e⁻ → Cl_Se–H_i(-1)", "binding_eV": {"HSE06": 0.96}}], "by_fermi_level_in_HSE06": [{"fermi_level": "the valence band's top", "reaction": "Cl_Se(+1) + H_i(+1) → Cl_Se–H_i(+2)", "binding_eV": {"HSE06": -0.48}}, {"fermi_level": "mid-gap", "reaction": "Cl_Se(+1) + H_i(+1) + 2 e⁻ → Cl_Se–H_i(0)", "binding_eV": {"HSE06": -0.16}}, {"fermi_level": "the conduction band's bottom", "reaction": "Cl_Se(0) + H_i(0) + e⁻ → Cl_Se–H_i(-1)", "binding_eV": {"HSE06": 0.96}}], "between_neutral_defects_in_HSE06": {"binding_eV": {"HSE06": 0.82}, "with_their_carriers_in_the_crystal": []}}, "stable_charges_in_HSE06": [2, 1, 0, -1], "charge_transition_levels": [{"transition": "(+2/+1)", "above_valence_band_eV": {"HSE06": 0.56, "r2SCAN": 0.4, "r2SCAN_in_the_large_cell": 0.46}, "below_conduction_band_in_HSE06_eV": 0.89}, {"transition": "(+1/0)", "above_valence_band_eV": {"HSE06": 0.57, "r2SCAN": 0.46, "r2SCAN_in_the_large_cell": 0.49}, "below_conduction_band_in_HSE06_eV": 0.87}, {"transition": "(0/-1)", "above_valence_band_eV": {"HSE06": 1.31, "r2SCAN": 1.05, "r2SCAN_in_the_large_cell": 1.05}, "below_conduction_band_in_HSE06_eV": 0.13}], "parts_alone": {"Cl_Se": {"stable_charges_in_HSE06": [1, 0], "charge_transition_levels": [{"transition": "(+1/0)", "above_valence_band_eV": {"HSE06": 1.25}, "below_conduction_band_in_HSE06_eV": 0.2}], "levels_at_or_just_beyond_an_edge_in_HSE06": [{"transition": "(0/-1)", "above_valence_band_eV": {"HSE06": 1.5}, "below_conduction_band_in_HSE06_eV": -0.05}]}, "H_i": {"stable_charges_in_HSE06": [1, 0], "charge_transition_levels": [{"transition": "(+1/0)", "above_valence_band_eV": {"HSE06": 1.18, "r2SCAN": 0.99, "r2SCAN_in_the_large_cell": 1.02}, "below_conduction_band_in_HSE06_eV": 0.27}]}}, "states": [{"method": "HSE06", "charge": 2, "stable_for_fermi_levels_eV": [0.0, 0.56], "net_spin_μB": 0, "structure": "One Cl lies on a 3-fold site of Se, with 3 W at 2.45 Å. One H lies between the sites, with 3 W at 1.90 to 1.91 Å. Those two atoms are 4.09 Å apart.", "energy_eV": {"HSE06": 4375.563}, "of_which_Kumagai_Oba_correction_eV": 0.48, "nearest_atoms": ["Cl -1.64 0.95 0.77", "H 1.64 -0.95 -0.77", "W -0.01 0.00 -0.79", "W 1.65 -2.86 -0.78", "W 3.30 0.00 -0.78", "W -3.28 0.00 -0.79", "W -1.63 2.84 -0.79", "Se 1.64 0.97 0.89", "Se -0.02 -1.91 0.89", "Se 3.31 -1.91 0.90", "Se 1.64 0.96 -2.46", "Se -0.01 -1.90 -2.46", "Se 3.31 -1.91 -2.45", "Se -1.64 0.95 -2.45", "Se -4.91 0.95 0.88", "Se -3.27 3.79 0.88", "Se 0.00 3.79 0.88", "Se -3.28 -1.89 0.88"], "next_state_found": {"method": "HSE06", "higher_by_eV": {"HSE06": 0.07}, "net_spin_μB": 0, "structure": "One Cl lies on a 3-fold site of Se, with 3 W at 2.46 to 2.49 Å and 1 H at 2.50 Å. One H lies between the sites, with 3 W at 1.90 to 1.92 Å. Those two atoms are 2.50 Å apart."}}, {"method": "HSE06", "charge": 1, "stable_for_fermi_levels_eV": [0.56, 0.57], "net_spin_μB": 1, "structure": "One Cl lies on a 3-fold site of Se, with 3 W at 2.47 to 2.57 Å and 1 H at 2.51 Å. One H lies between the sites, with 2 W at 1.84 to 1.87 Å. Those two atoms are 2.51 Å apart. Its largest moments, in μB, are 0.70 on W.", "energy_eV": {"HSE06": 4376.121}, "of_which_Kumagai_Oba_correction_eV": 0.106, "nearest_atoms": ["Cl 0.86 -0.44 0.80", "H -0.86 0.44 -0.80", "W -0.83 -1.40 -0.77", "W -2.45 1.42 -0.76", "W 1.05 1.57 -0.79", "W 2.53 -1.37 -0.77", "Se -2.48 -0.47 -2.45", "Se 0.87 -0.40 -2.41", "Se -2.48 -0.47 0.93", "Se -0.76 2.40 -2.41", "Se -0.74 2.40 0.87", "Se 2.51 -3.25 0.90", "Se -0.77 -3.27 0.91", "Se 4.16 -0.42 0.90", "Se 2.58 2.44 0.96"], "next_state_found": {"method": "HSE06", "higher_by_eV": {"HSE06": 0.03}, "net_spin_μB": 1, "structure": "One H lies between the sites, with 3 W at 1.88 to 2.00 Å. One Cl lies on a 3-fold site of Se, with 3 W at 2.47 to 2.87 Å, 1 H at 2.58 Å and 2 Se at 3.12 to 3.13 Å. Those two atoms are 2.58 Å apart. Its largest moments, in μB, are 0.72 on W and 0.10 on Cl."}}, {"method": "HSE06", "charge": 0, "stable_for_fermi_levels_eV": [0.57, 1.31], "net_spin_μB": 0, "structure": "One H lies between the sites, with 1 W at 1.62 Å and 1 Cl at 1.92 Å. One Cl lies 0.67 Å from a 3-fold site of Se, with 1 H at 1.92 Å, 2 W at 2.51 Å and 2 Se at 2.91 Å. Those two atoms are 1.92 Å apart.", "energy_eV": {"HSE06": 4376.695}, "of_which_Kumagai_Oba_correction_eV": 0, "nearest_atoms": ["H 0.74 0.43 0.42", "Cl -0.74 -0.43 -0.42", "W 1.63 0.94 1.68", "Se 1.47 2.72 -0.07", "Se 3.09 -0.09 -0.07", "W -0.28 -2.05 1.44", "W -1.91 0.78 1.44", "Se -0.20 -0.12 3.05", "Se -1.95 -3.07 -0.13", "Se -3.63 -0.15 -0.13", "Se -0.22 -2.04 -3.29", "Se -1.87 0.82 -3.29", "Se 1.42 -2.96 -0.15", "Se -1.85 2.71 -0.15", "W -0.21 3.64 1.54"], "next_state_found": {"method": "HSE06", "higher_by_eV": {"HSE06": 0.18}, "net_spin_μB": 0, "structure": "One Cl lies 0.73 Å from a 3-fold site of Se, with 1 H at 2.13 Å, 3 W at 2.51 to 3.21 Å and 3 Se at 2.95 to 3.05 Å. One H lies between the sites, with 2 W at 1.80 to 1.81 Å and 1 Cl at 2.13 Å. Those two atoms are 2.13 Å apart."}}, {"method": "HSE06", "charge": -1, "stable_for_fermi_levels_eV": [1.31, 1.45], "net_spin_μB": 1, "structure": "One Cl lies 0.78 Å from a 3-fold site of Se, with 1 H at 2.16 Å, 1 W at 2.54 Å and 3 Se at 2.95 to 3.00 Å. One H lies between the sites, with 2 W at 1.82 Å and 1 Cl at 2.16 Å. Those two atoms are 2.16 Å apart. Its largest moments, in μB, are 0.45 on W, 0.45 on W and -0.17 on W.", "energy_eV": {"HSE06": 4378.008}, "of_which_Kumagai_Oba_correction_eV": 0.16, "nearest_atoms": ["Cl -0.64 -0.36 0.79", "H 0.64 0.36 -0.79", "W 1.52 -1.00 -1.62", "W -0.10 1.81 -1.62", "W -1.79 -1.03 -1.38", "Se -0.21 -0.12 -3.18", "Se 3.08 -0.08 0.12", "Se 1.47 2.70 0.12", "Se -3.52 -0.10 0.19", "Se -1.85 -2.99 0.19", "W 3.13 1.81 -1.56", "Se -1.90 -1.09 3.42", "Se -1.74 2.69 0.12", "Se 1.46 -2.85 0.12", "Se 1.41 -1.07 3.36", "Se -0.22 1.76 3.36"], "next_state_found": {"method": "HSE06", "higher_by_eV": {"HSE06": 0.74}, "net_spin_μB": 1, "structure": "One Cl lies on a 3-fold site of Se, with 3 W at 2.45 to 2.55 Å, 1 H at 2.62 Å and 1 Se at 3.14 Å. One H lies between the sites, with 1 W at 1.71 Å. Those two atoms are 2.62 Å apart. Its largest moments, in μB, are 0.58 on W and 0.12 on W."}}, {"method": "HSE06", "charge": -2, "stable_for_fermi_levels_eV": null, "net_spin_μB": 0, "structure": "One H lies between the sites, with 2 W at 1.76 to 1.93 Å. One Cl lies 0.84 Å from a 3-fold site of Se, with 1 H at 2.15 Å, 2 W at 2.59 to 3.31 Å and 6 Se at 2.94 to 3.30 Å. Those two atoms are 2.15 Å apart.", "energy_eV": {"HSE06": 4379.828}, "of_which_Kumagai_Oba_correction_eV": 0.553}], "search": {"charges_tried": [-4, -3, -2, -1, 0, 1, 2, 3, 4], "r2SCAN_relaxations_in_the_small_cell": 443, "r2SCAN_relaxations_in_the_main_cell": 44, "HSE06_relaxations": 15}, "host_crystal": {"lattice": "measured (Schutte et al., Journal of Solid State Chemistry, 1987, doi:10.1016/0022-4596(87)90057-0), with the atoms relaxed in r²SCAN", "primitive_cell_Å": ["3.2820 0.0000 0.0000", "-1.6410 2.8423 0.0000", "0.0000 0.0000 12.9600"], "atoms_Å": ["W 0.0000 1.8949 3.2400", "W 1.6410 0.9474 9.7200", "Se 0.0000 1.8949 8.0526", "Se 1.6410 0.9474 4.9074", "Se 1.6410 0.9474 1.5726", "Se 0.0000 1.8949 11.3874"], "static_permittivity_in_r2SCAN_xx_yy_zz": [14.7, 14.7, 6.8], "supercells": {"small": {"atoms": 72, "nearest_image_Å": 11.4}, "main": {"atoms": 120, "nearest_image_Å": 13.1, "matrix": [[0, -4, 0], [1, 0, 1], [-5, -3, 0]], "k_point": [0.23, 0.27, 0.25]}, "large": {"atoms": 240, "nearest_image_Å": 18.3}}}, "run_times": ["search of many r²SCAN relaxations, four at a time, in the small cell, 13 runs (72 to 73 atoms): 1,729 to 3,691 s each on 16 vCPUs (AMD EPYC, Intel Xeon).", "r²SCAN relaxation, in the main cell, 45 runs: 75 to 1,054 s each on 8 vCPUs (AMD EPYC, Intel Xeon).", "HSE06 band edges, in the primitive cell (6 atoms): 15 s on 32 vCPUs (AMD EPYC).", "r²SCAN band edges, in the primitive cell, 2 runs (6 atoms): 6 to 10 s each on 32 vCPUs (AMD EPYC).", "HSE06 relaxation, in the main cell, 16 runs: 8 to 57 s each on one H100.", "r²SCAN relaxation, in the large cell, 5 runs: 6 to 13 s each on one H100."]}